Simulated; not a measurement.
{"formula": "Sc2WFe3", "space_group": "P6_3/mmc", "property": "orbital make-up of the electronic states", "method": {"name": "r²SCAN, with Löwdin's projections of the states", "program": "our DFT code", "known_error": "In our tests on 61 crystals, our DFT code and VASP agreed within 0.05 eV on a centre and 1 point on a share nine times in ten, but another choice of orbitals often changes a share by 10 to 60% of itself, and typically moves a centre by 0.1 eV, or by 0.3 for an early metal's d and 0.7 for a metal's p."}, "notes": ["Our DFT code projects the states on free atoms' orbitals, made orthogonal by Löwdin's method, and our own script averages over energy, so counts and shares are approximate.", "A shell's centre is the mean energy of the middle 80% of its filled states, over all its element's atoms, and its marks are the means around their 10% and 90% points. Its count includes its share of the bonds, so a formally empty shell has one too.", "Energies are from the Fermi level, and states are counted down to −12 eV, or −17 for Sc 3d and W 5d. A shell may have gaps between its marks, so its centre is a mean and needn't be a level. Weight in a distant band can pull a mark far out, and the centre too.", "Densities of states are of both spins, and are converged to about 5%, except beside narrow peaks and in dips. Those at the Fermi level are averaged over about 0.1 eV, so beside a steep edge they take in its tail.", "The rest of the states lies in shells that aren't named, such as most elements' outer s, or in no orbital, as between the atoms. Most metals' empty p shells aren't projected on, so their neighbours' counts and shares take in part of that weight.", "The d shell of Sc is wide enough to take in part of the neighbours' states, so its weight in the filled states and at the Fermi level can be too high.", "These states are calculated without spin–orbit coupling, which would split W 5d.", "The remaining notes are on the crystal's structure and ground state.", "r²SCAN puts the magnetic metals Cr, Fe and Co too low in energy beside many of their compounds, so one that has been made can seem unstable, most of all where that element is among its competing phases.", "r²SCAN can give a metal moments that are too large, or that the real one lacks, and can choose the wrong order."], "structure": {"cell": {"a": 5.118, "c": 8.109}, "sites": [["Sc", "4f", "1/3", "2/3", 0.0611], ["W", "2a", 0, 0, 0], ["Fe", "6h", 0.8278, 0.6556, 0.25]], "relaxed_in": "r²SCAN", "starting_structure": "a calculated one from the Alexandria database"}, "values": {"filled_shells": {"Sc 3d": {"electrons_per_atom": 1.9, "centre_eV": -1.8, "lower_mark_eV": -4.0, "upper_mark_eV": -0.3}, "W 5d": {"electrons_per_atom": 5.3, "centre_eV": -2.28, "lower_mark_eV": -4.1, "upper_mark_eV": -0.8}, "Fe 3d": {"electrons_per_atom": 6.8, "centre_eV": -2.37, "lower_mark_eV": -3.9, "upper_mark_eV": -0.8}}, "states_at_the_fermi_level_per_eV_per_atom": 0.86, "mean_states_per_eV_per_atom_in_ranges_from_the_fermi_level": {"−1.5 to 0 eV": 1.15, "−0.3 to 0 eV": 0.77, "0 to 0.3 eV": 0.95, "0 to 1.5 eV": 0.92}, "shares_at_the_fermi_level_percent": {"Fe 3d": 39, "Sc 3d": 31, "W 5d": 14, "the rest": 15}, "states_at_the_fermi_level_per_eV_per_atom_of_its_element": {"Sc 3d": 0.81, "W 5d": 0.71, "Fe 3d": 0.68}}, "ground_state": {"method": "r²SCAN", "program": "our DFT code", "energy_above_hull_meV_per_atom": 102, "magnetic_order": "antiferromagnetic"}, "notes_on_the_results": {"notes": ["Within 1.5 eV of the Fermi level the density of states, per eV and atom and averaged over about 0.1 eV, is highest (1.93) at −0.95 eV. Within 1.5 eV of the Fermi level it is lowest (0.47) at −0.55 eV."]}, "run_times": {"this_property": ["Our DFT code, r²SCAN single point with density of states (12 atoms, 320 k-points, 1,800-point k-mesh for the density of states, spin-polarised): 72 s on 16 vCPUs (AMD EPYC)."]}}